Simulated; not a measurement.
{"formula": "WCo2Rh", "space_group": "Cmcm", "property": "orbital make-up of the electronic states", "method": {"name": "r²SCAN, with Löwdin's projections of the states", "program": "our DFT code", "known_error": "In our tests on 61 crystals, our DFT code and VASP agreed within 0.05 eV on a centre and 1 point on a share nine times in ten, but another choice of orbitals often changes a share by 10 to 60% of itself, and typically moves a centre by 0.1 eV, or by 0.3 for an early metal's d and 0.7 for a metal's p."}, "notes": ["Our DFT code projects the states on free atoms' orbitals, made orthogonal by Löwdin's method, and our own script averages over energy, so counts and shares are approximate.", "A shell's centre is the mean energy of the middle 80% of its filled states, over all its element's atoms, and its marks are the means around their 10% and 90% points. Its count includes its share of the bonds, so a formally empty shell has one too.", "Energies are from the Fermi level, and states are counted down to −12 eV, or −17 for W 5d. A shell may have gaps between its marks, so its centre is a mean and needn't be a level. Weight in a distant band can pull a mark far out, and the centre too.", "Densities of states are of both spins, and are converged to about 5%, except beside narrow peaks and in dips. Those at the Fermi level are averaged over about 0.1 eV, so beside a steep edge they take in its tail.", "The rest of the states lies in shells that aren't named, such as most elements' outer s, or in no orbital, as between the atoms. Most metals' empty p shells aren't projected on, so their neighbours' counts and shares take in part of that weight.", "These states are calculated without spin–orbit coupling, which would split W 5d.", "The remaining notes are on the crystal's structure and ground state.", "r²SCAN puts the magnetic metals Cr, Fe and Co too low in energy beside many of their compounds, so one that has been made can seem unstable, most of all where that element is among its competing phases.", "r²SCAN can give a metal moments that are too large, or that the real one lacks, and can choose the wrong order."], "structure": {"cell": {"a": 5.315, "b": 8.937, "c": 4.208}, "sites": [["W", "4c", 0, 0.1626, 0.25], ["Co", "8g", 0.2436, 0.9209, 0.25], ["Rh", "4c", 0, 0.6616, 0.25]], "relaxed_in": "r²SCAN", "starting_structure": "a calculated one from the Open Quantum Materials Database"}, "values": {"filled_shells": {"W 5d": {"electrons_per_atom": 5.0, "centre_eV": -3.38, "lower_mark_eV": -5.7, "upper_mark_eV": -0.9}, "Co 3d": {"electrons_per_atom": 7.8, "centre_eV": -2.33, "lower_mark_eV": -4.6, "upper_mark_eV": -0.7}, "Rh 4d": {"electrons_per_atom": 8.2, "centre_eV": -3.45, "lower_mark_eV": -5.5, "upper_mark_eV": -1.0}}, "states_at_the_fermi_level_per_eV_per_atom": 0.51, "mean_states_per_eV_per_atom_in_ranges_from_the_fermi_level": {"−1.5 to 0 eV": 1.3, "−0.3 to 0 eV": 0.63, "0 to 0.3 eV": 0.38, "0 to 1.5 eV": 0.81}, "shares_at_the_fermi_level_percent": {"Co 3d": 50, "W 5d": 17, "Rh 4d": 17, "the rest": 16}, "states_at_the_fermi_level_per_eV_per_atom_of_its_element": {"W 5d": 0.35, "Co 3d": 0.51, "Rh 4d": 0.34}}, "ground_state": {"method": "r²SCAN", "program": "our DFT code", "energy_above_hull_meV_per_atom": 64, "magnetic_order": "antiferromagnetic"}, "notes_on_the_results": {"notes": ["Within 1.5 eV of the Fermi level the density of states, per eV and atom and averaged over about 0.1 eV, is highest (1.92) at −1.00 eV. Within 1.5 eV of the Fermi level it is lowest (0.33) at +0.30 eV."]}, "run_times": {"this_property": ["Our DFT code, r²SCAN single point with density of states (16 atoms, 252 k-points, 1,664-point k-mesh for the density of states, spin-polarised): 69 s on 16 vCPUs (AMD EPYC)."]}}